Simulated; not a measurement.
{"formula": "LaRh2B2", "space_group": "I4/mmm", "property": "plasma frequency and Fermi velocity", "method": {"name": "r²SCAN", "program": "The DFT code and BoltzTraP2 26.3.1", "known_error": "In our tests on 28 metals, its plasma frequencies missed the measured ones by 13% in the median and were mostly too high, most of all in the magnets Fe and FeSn, at 1.7 and 2.6 times the measured."}, "notes": ["BoltzTraP2 interpolated the bands from 264 irreducible k-points. The sums over the Fermi surface are at 300 K, without spin–orbit coupling. The plasma frequency is Drude's, unscreened. All electrons are taken to have one mean free path λ, which isn't calculated. Correlations that make electrons heavier are left out."], "caution": "The crystal's structure or ground state is in some doubt; see the notes after the results.", "values": {"plasma_frequency_eV": 4.16, "rms_fermi_velocity_1e5_m_per_s": 5.84, "resistivity_times_mean_free_path_1e-16_ohm_m2": 17.2, "lowest_plasma_frequency_eV": 3.71, "highest_plasma_frequency_eV": 4.94, "resistivity_times_mean_free_path_along_best_axis_1e-16_ohm_m2": 11.6, "resistivity_times_mean_free_path_along_worst_axis_1e-16_ohm_m2": 22.7}, "structure": {"cell": {"a": 3.854, "c": 10.331}, "sites": [["La", "2a", 0, 0, 0], ["Rh", "4d", 0, 0.5, 0.25], ["B", "4e", 0, 0, 0.3375]], "relaxed_in": "r²SCAN", "starting_structure": "a calculated one from the Alexandria database"}, "ground_state": {"method": "r²SCAN", "program": "dft", "energy_above_hull_meV_per_atom": 36, "magnetic_order": "none"}, "notes_on_the_results": {"notes": ["The plasma frequency is 3.71 eV in the ab plane and 4.94 along c, with a root mean square of 4.16. On their own k-mesh, these sums have 0.30 states per eV and atom at the Fermi level.", "The resistivity times λ is 22.7 × 10⁻¹⁶ Ω m² in the ab plane and 11.6 along c, with a harmonic mean of 17.2.", "The remaining notes are on the crystal's structure and ground state.", "The crystal lies 36 meV per atom above another structure of this formula, one from OQMD in space group Fddd."]}, "run_times": {"this_property": ["r²SCAN single point with band energies, 3 runs (5 atoms, 576 k-points): from 9 s (bands at 89 k-points) to 13 s (bands at 320 k-points) on 4 vCPUs, summing to 32 s.", "BoltzTraP2, band interpolation and Boltzmann transport, 2 runs (5 atoms, 5 bands): 8 s (89 irreducible k-points) and 10 s (264 irreducible k-points) on 4 vCPUs (AMD EPYC).", "Together these used 3.3 vCPU-minutes."]}}